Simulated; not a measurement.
{"formula": "Cs2PtICl3", "space_group": "Amm2", "property": "orbital make-up of the electronic states", "method": {"name": "r²SCAN+rVV10, with Löwdin's projections of the states", "program": "our DFT code", "known_error": "In our tests on 61 crystals, our DFT code and VASP agreed within 0.05 eV on a centre and 1 point on a share nine times in ten, but another choice of orbitals often changes a share by 10 to 60% of itself, and typically moves a centre by 0.1 eV, or by 0.3 for an early metal's d and 0.7 for a metal's p."}, "notes": ["Our DFT code projects the states on free atoms' orbitals, made orthogonal by Löwdin's method, and our own script averages over energy, so counts and shares are approximate.", "A shell's centre is the mean energy of the middle 80% of its filled states, over all its element's atoms, and its marks are the means around their 10% and 90% points. Its count includes its share of the bonds, so a formally empty shell has one too.", "Energies are from the valence-band top, and states are counted down to −12 eV, or −17 for Cs 5p, I 5p and Cl 3p. A shell may have gaps between its marks, so its centre is a mean and needn't be a level. Weight in a distant band can pull a mark far out, and the centre too.", "The shares of the highest filled and the lowest empty state are means over any states that are degenerate with them. Those within 0.3 eV can differ, since a flatter band nearby can outweigh that state.", "The rest of the states lies in shells that aren't named, such as most elements' outer s, or in no orbital, as between the atoms. Most metals' empty p shells aren't projected on, so their neighbours' counts and shares take in part of that weight.", "The empty d shell of Cs isn't projected on, so the other atoms' shares take in part of that weight.", "These states are calculated without spin–orbit coupling, which would split Cs 5p, I 5p and Pt 5d.", "The remaining notes are on the crystal's structure and ground state.", "In our tests on compounds of Rh, Ir, Pd, Pt or Au with oxygen or a halogen, the gap in r²SCAN+rVV10 was typically 30 to 50% narrower than HSE06's, which may itself be too wide.", "With spin–orbit coupling a gap in r²SCAN+rVV10 is usually too narrow, so it needn't be nearer the real one than the gap without."], "values": {"filled_shells": {"Cs 5p": {"electrons_per_atom": 6.0, "centre_eV": -7.35, "lower_mark_eV": -7.5, "upper_mark_eV": -7.0}, "Pt 5d": {"electrons_per_atom": 8.7, "centre_eV": -1.64, "lower_mark_eV": -4.6, "upper_mark_eV": -0.3}, "I 5p": {"electrons_per_atom": 5.4, "centre_eV": -1.56, "lower_mark_eV": -3.6, "upper_mark_eV": -0.3}, "Cl 3p": {"electrons_per_atom": 5.5, "centre_eV": -2.86, "lower_mark_eV": -4.9, "upper_mark_eV": -1.0}}, "shares_within_0.3_eV_of_the_valence_band_top_percent": {"Pt 5d": 54, "I 5p": 26, "Cl 3p": 18, "the rest": 2}, "shares_within_0.3_eV_of_the_conduction_band_bottom_percent": {"Pt 5d": 44, "Cl 3p": 29, "I 5p": 16, "the rest": 11}, "shares_of_the_highest_filled_state_percent": {"I 5p": 45, "Pt 5d": 44, "Cl 3p": 11, "the rest": 1}, "shares_of_the_lowest_empty_state_percent": {"Pt 5d": 44, "Cl 3p": 28, "I 5p": 15, "the rest": 13}}, "structure": {"cell": {"a": 4.803, "b": 11.236, "c": 9.769}, "sites": [["Cs", "4d", 0, 0.2265, 0], ["Pt", "2b", 0.5, 0, 0.258], ["I", "2b", 0.5, 0, 0.5238], ["Cl", "2b", 0.5, 0, 0.0167], ["Cl", "4e", 0.5, 0.2059, 0.255]], "relaxed_in": "r²SCAN+rVV10", "starting_structure": "a calculated one, made by putting other elements into a structure from the Materials Project or the Crystallography Open Database and relaxing it with the learned potential PET-OMat"}, "ground_state": {"method": "r²SCAN+rVV10", "program": "our DFT code", "energy_above_hull_meV_per_atom": 56, "magnetic_order": "none"}, "notes_on_the_results": {"notes": ["The highest energy at which Cs 5p holds most of the states is −7.12 eV, and the next band begins 1.75 eV above that."]}, "run_times": {"this_property": ["Our DFT code, r²SCAN+rVV10 single point with density of states (7 atoms, 80 k-points, 768-point k-mesh for the density of states): 30 s on 16 vCPUs (Intel Xeon)."]}}